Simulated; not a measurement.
{"material": "amorphous SiO₂/largely crystalline HfO₂ with an oxide layer of 75% Pb and 25% Ta", "family": "dipole layers between amorphous silica and largely crystalline hafnia", "design": {"dopant": "Pb", "codopant": "Ta", "share": 25}, "added_cations_1e14_per_cm2": {"Pb": 5.44, "Ta": 1.81}, "method": "Learned potentials made this structure. NEP89 quenched the two films, and PET-MAD relaxed them, and then, with every mass set to 25 u, melted the middle of the stack at 5000 K, held it at 3200 K for 4.5 ps, cooled it to 1400 K in 9 ps and then to 100 K, and relaxed it. r²SCAN at 500 eV (PAW, Γ point, dipole correction) then relaxed it for up to 12 steps, towards 0.12 eV/Å. Atoms tagged 0 stayed where the potentials put them, and those tagged 2 moved as one body. The undoped stacks' and crystalline oxides' values were calculated beforehand in the DFT code, with the same PAW files. A threshold shift is the vacuum step of a blank, which is the same stack with a layer of HfO₂, less this stack's.", "check_against_measurements": "This method missed its check: for six elements, differences between mean shifts were 0.32 V off, where 0.25 was allowed and predicting no change gives 0.44. That supports a large change's direction, and not its size. The other quantities are unchecked. No measured shift was compared for Pb.", "limits": "There is no silicon channel, gate metal or fixed charge, and the layer was put at the interface by hand. The potentials have no explicit long-range electrostatics. PET-MAD's energies favour large dipoles more than r²SCAN's do, so it probably exaggerates differences between layers. The slab's free faces can set its gap. The melt's height is fixed by an assumed volume for each oxide, which the added thickness mostly repeats.", "note": "This is one small glass. Its step scatters from glass to glass by 0.6 to 1.2 V, depending on the layer, so only the mean of many is a prediction. A state's shares are as the DFT code divides it among the atoms, and another division would give other shares.", "zero_of_the_shifts": "The blank only adds HfO₂ to HfO₂, which should shift nothing, yet its vacuum step lies 0.26 ± 0.05 V from that of the stack with no layer, for an unknown cause. So the zero of these shifts is unsure by about that much, and those from the blank were mostly more negative than the measured ones.", "threshold_shift_of_all_cells_V": {"mean": -0.718, "standard_error": 0.073, "cells": 128, "mean_from_the_stack_with_no_layer": -0.453}, "r2SCAN": {"vacuum_step_hafnia_less_silica_eV": 0.063, "slab_gap_eV": 3.025, "highest_filled_state_shares": {"O": 0.83, "Si": 0.0, "Hf": 0.04, "Pb": 0.12, "Ta": 0.0}, "lowest_empty_state_shares": {"O": 0.39, "Si": 0.02, "Hf": 0.01, "Pb": 0.57, "Ta": 0.01}, "threshold_shift_V": -1.352, "largest_force_left_eV_per_angstrom": 0.083, "dopants": {"Pb": {"effective_coordination_number": 3.46, "oxygen_bond_angstrom": 2.328, "share_of_its_oxygens_on_Si": 0.24, "share_of_its_oxygens_on_Hf": 0.53}, "Ta": {"effective_coordination_number": 4.21, "oxygen_bond_angstrom": 1.881, "share_of_its_oxygens_on_Si": 0.11, "share_of_its_oxygens_on_Hf": 0.44}}, "Si_O_Si_bridges": 46, "oxygens_on_one_Si": 4, "O_O_bonds": 0}, "structure_from_the_learned_potentials": {"cell_angstrom": [10.5, 10.5, 30.0], "elements": "O O O Si O Si Si Si Si O O O Si O O Si O O Si O Si O O Si O Si O Si O Si O O O O O Si O O Si O Si O O O O O O Si O O O O O O O Si O Si Si Si Si O Si O O O O O Si O O O O Hf O Hf Hf O O O O O O O O O Hf Hf O O O Hf O Hf O O O O Hf O Hf O O O Hf O Hf Hf O O O O Hf Hf Hf O Hf Hf O Hf O O O Hf Hf Hf O O O Hf O Hf O O O O O O O O Hf O O O O O Pb Pb O Pb Ta O O Pb Ta O O O Pb O O Pb O", "tags": "1010011110010111110000110000100011111101010100100001000111101011010101002212212212222111212111222221221121112122122111121111221212211121211112221111111111111111111", "positions_angstrom": [[2.878, 5.25, 10.39], [8.64, 5.703, 7.692], [2.144, 9.773, 9.325], [5.654, 4.928, 6.882], [6.681, 10.021, 8.991], [6.033, 0.962, 9.249], [10.323, 3.402, 11.407], [2.831, 6.352, 11.586], [1.646, 4.84, 9.386], [6.353, 4.644, 8.328], [8.553, 8.902, 7.573], [0.757, 0.104, 12.084], [1.719, 0.686, 8.672], [8.108, 1.08, 12.308], [7.469, 6.144, 11.969], [8.487, 1.131, 10.726], [4.776, 0.854, 10.268], [9.633, 2.22, 10.576], [2.967, 1.622, 6.103], [2.766, 3.223, 5.792], [8.082, 9.222, 9.071], [2.188, 3.916, 8.161], [8.049, 7.838, 9.925], [1.6, 1.351, 11.573], [8.873, 7.211, 5.544], [7.969, 4.474, 8.538], [9.904, 9.843, 5.532], [2.728, 4.519, 6.746], [9.348, 4.254, 12.373], [0.227, 0.651, 6.073], [0.451, 7.987, 6.914], [4.494, 1.259, 5.61], [6.876, 3.545, 12.307], [8.969, 10.274, 9.98], [8.196, 4.51, 10.11], [2.852, 8.358, 9.502], [1.613, 1.627, 9.972], [6.435, 8.485, 11.81], [8.563, 2.838, 6.15], [3.086, 1.418, 12.192], [8.208, 5.837, 6.121], [7.184, 1.788, 10.012], [2.876, 1.287, 7.698], [5.573, 1.328, 12.819], [8.455, 3.114, 7.764], [5.592, 3.574, 6.016], [2.039, 5.87, 12.912], [9.53, 8.482, 6.36], [0.432, 0.506, 7.689], [6.58, 5.996, 6.073], [1.726, 0.815, 5.411], [2.097, 7.649, 10.83], [4.114, 5.325, 7.007], [0.811, 6.047, 8.7], [7.326, 1.817, 5.735], [7.827, 7.679, 11.545], [4.205, 9.618, 12.229], [4.469, 0.685, 11.862], [4.877, 8.33, 11.507], [1.43, 6.865, 7.448], [7.0, 2.071, 13.038], [1.761, 5.754, 6.297], [7.896, 4.633, 11.698], [0.488, 4.305, 10.307], [8.563, 4.352, 5.465], [0.131, 5.667, 15.363], [5.712, 1.647, 7.849], [4.418, 8.396, 9.933], [5.797, 2.002, 6.278], [9.009, 8.247, 12.43], [2.737, 7.598, 8.078], [9.898, 2.016, 5.769], [8.198, 3.076, 22.775], [9.672, 10.075, 24.16], [9.467, 10.158, 18.582], [9.674, 3.075, 24.16], [1.834, 8.325, 23.057], [6.811, 8.289, 20.878], [0.468, 4.823, 24.528], [2.948, 6.575, 22.772], [9.589, 4.832, 20.645], [5.668, 6.577, 22.578], [8.526, 1.327, 24.588], [3.275, 4.825, 24.586], [8.196, 6.578, 22.776], [9.367, 3.064, 18.807], [5.421, 3.129, 20.448], [9.458, 6.639, 16.79], [0.467, 8.326, 24.531], [2.0, 3.454, 14.975], [5.667, 10.076, 22.579], [5.383, 10.11, 20.393], [4.269, 4.85, 20.798], [0.22, 6.592, 20.478], [0.421, 3.075, 22.572], [5.716, 1.325, 24.535], [2.95, 3.076, 22.772], [8.527, 8.328, 24.589], [4.421, 3.074, 24.162], [6.884, 6.545, 18.973], [7.085, 1.327, 23.064], [3.274, 1.326, 24.585], [1.559, 4.842, 20.981], [9.589, 10.361, 15.616], [7.086, 4.826, 23.062], [6.859, 3.145, 19.053], [5.496, 6.585, 20.498], [0.28, 10.134, 20.444], [0.418, 10.074, 22.573], [6.84, 4.874, 20.923], [0.419, 6.576, 22.573], [8.528, 4.828, 24.588], [8.024, 8.339, 19.139], [7.083, 8.327, 23.065], [1.837, 4.824, 23.057], [1.638, 3.297, 18.933], [2.823, 4.892, 19.365], [2.924, 8.276, 19.326], [0.503, 8.04, 16.625], [4.418, 10.075, 24.163], [1.587, 8.34, 20.944], [1.438, 9.698, 18.773], [1.509, 1.284, 20.889], [8.142, 4.771, 19.234], [1.836, 1.326, 23.056], [9.672, 6.576, 24.16], [4.167, 9.742, 18.766], [5.716, 4.825, 24.532], [6.914, 10.063, 19.017], [4.419, 6.574, 24.162], [5.671, 3.075, 22.578], [8.033, 1.39, 19.197], [9.533, 1.274, 20.589], [4.155, 6.587, 18.795], [3.274, 8.325, 24.584], [4.311, 3.779, 18.443], [0.467, 1.326, 24.528], [6.789, 1.341, 20.913], [8.217, 8.132, 17.028], [9.554, 8.364, 20.498], [0.278, 3.01, 20.403], [2.946, 10.076, 22.773], [8.196, 10.076, 22.776], [5.715, 8.325, 24.538], [9.474, 6.518, 18.76], [4.282, 6.914, 12.061], [5.167, 5.369, 17.05], [7.318, 10.438, 15.702], [7.359, 2.153, 14.584], [8.948, 3.037, 16.207], [0.192, 9.801, 17.072], [8.229, 4.981, 17.036], [1.641, 6.562, 19.023], [3.12, 1.458, 18.27], [1.849, 5.239, 14.779], [7.775, 1.468, 17.172], [4.283, 8.278, 20.81], [0.986, 2.714, 12.279], [0.524, 8.628, 12.987], [1.544, 0.444, 16.443], [3.131, 5.891, 15.882], [0.794, 1.505, 14.622], [4.363, 1.438, 20.259]]}, "structure_after_r2SCAN": {"cell_angstrom": [10.5, 10.5, 30.0], "elements": "O O O Si O Si Si Si Si O O O Si O O Si O O Si O Si O O Si O Si O Si O Si O O O O O Si O O Si O Si O O O O O O Si O O O O O O O Si O Si Si Si Si O Si O O O O O Si O O O O Hf O Hf Hf O O O O O O O O O Hf Hf O O O Hf O Hf O O O O Hf O Hf O O O Hf O Hf Hf O O O O Hf Hf Hf O Hf Hf O Hf O O O Hf Hf Hf O O O Hf O Hf O O O O O O O O Hf O O O O O Pb Pb O Pb Ta O O Pb Ta O O O Pb O O Pb O", "tags": "1010011110010111110000110000100011111101010100100001000111101011010101002212212212222111212111222221221121112122122111121111221212211121211112221111111111111111111", "positions_angstrom": [[2.833, 5.262, 10.438], [8.64, 5.703, 7.692], [2.157, 9.769, 9.298], [5.654, 4.928, 6.882], [6.681, 10.021, 8.991], [6.044, 0.964, 9.249], [10.349, 3.383, 11.392], [2.712, 6.376, 11.626], [1.644, 4.84, 9.391], [6.353, 4.644, 8.328], [8.553, 8.902, 7.573], [0.781, 0.114, 12.118], [1.719, 0.686, 8.672], [8.13, 1.068, 12.273], [7.513, 6.129, 11.977], [8.511, 1.125, 10.698], [4.797, 0.842, 10.266], [9.657, 2.209, 10.557], [2.967, 1.622, 6.103], [2.766, 3.223, 5.792], [8.082, 9.222, 9.071], [2.188, 3.916, 8.161], [8.012, 7.837, 9.914], [1.635, 1.348, 11.601], [8.873, 7.211, 5.544], [7.969, 4.474, 8.538], [9.904, 9.843, 5.532], [2.728, 4.519, 6.746], [9.369, 4.227, 12.361], [0.227, 0.651, 6.073], [0.451, 7.987, 6.914], [4.494, 1.259, 5.61], [6.887, 3.521, 12.24], [8.992, 10.267, 9.951], [8.217, 4.515, 10.099], [2.835, 8.347, 9.511], [1.627, 1.605, 9.986], [6.39, 8.411, 11.828], [8.563, 2.838, 6.15], [3.128, 1.444, 12.178], [8.208, 5.837, 6.121], [7.214, 1.788, 9.978], [2.876, 1.287, 7.698], [5.612, 1.29, 12.803], [8.455, 3.114, 7.764], [5.592, 3.574, 6.016], [1.823, 5.962, 12.909], [9.53, 8.482, 6.36], [0.432, 0.506, 7.689], [6.58, 5.996, 6.073], [1.726, 0.815, 5.411], [2.037, 7.666, 10.814], [4.114, 5.325, 7.007], [0.811, 6.047, 8.7], [7.326, 1.817, 5.735], [7.812, 7.671, 11.538], [4.191, 9.618, 12.23], [4.485, 0.676, 11.858], [4.827, 8.294, 11.544], [1.43, 6.865, 7.448], [7.023, 2.064, 13.005], [1.761, 5.754, 6.297], [7.922, 4.618, 11.688], [0.471, 4.285, 10.271], [8.563, 4.352, 5.465], [-0.298, 6.048, 15.329], [5.712, 1.647, 7.849], [4.393, 8.345, 9.963], [5.797, 2.002, 6.278], [9.0, 8.299, 12.367], [2.737, 7.598, 8.078], [9.898, 2.016, 5.769], [7.739, 3.465, 22.821], [9.213, 10.464, 24.206], [9.052, 10.541, 18.639], [9.215, 3.464, 24.206], [1.376, 8.714, 23.103], [6.364, 8.678, 20.909], [0.009, 5.212, 24.573], [2.489, 6.964, 22.818], [9.149, 5.216, 20.694], [5.21, 6.966, 22.624], [8.068, 1.716, 24.634], [2.816, 5.214, 24.632], [7.737, 6.967, 22.822], [8.959, 3.437, 18.856], [4.975, 3.518, 20.487], [9.046, 7.006, 16.84], [0.008, 8.715, 24.576], [1.296, 3.636, 14.98], [5.208, 10.464, 22.625], [4.948, 10.49, 20.431], [3.814, 5.241, 20.837], [-0.21, 6.978, 20.529], [-0.038, 3.464, 22.618], [5.257, 1.714, 24.581], [2.491, 3.464, 22.818], [8.068, 8.716, 24.635], [3.962, 3.463, 24.208], [6.45, 6.918, 19.025], [6.626, 1.716, 23.11], [2.815, 1.715, 24.631], [1.122, 5.226, 21.012], [9.092, 10.614, 15.754], [6.627, 5.215, 23.108], [6.45, 3.53, 19.126], [5.048, 6.968, 20.549], [-0.161, 10.525, 20.498], [-0.04, 10.463, 22.619], [6.387, 5.27, 20.968], [-0.04, 6.965, 22.619], [8.069, 5.217, 24.633], [7.598, 8.71, 19.196], [6.624, 8.716, 23.111], [1.378, 5.213, 23.103], [1.206, 3.677, 18.966], [2.381, 5.274, 19.394], [2.497, 8.657, 19.37], [0.123, 8.356, 16.713], [3.96, 10.464, 24.209], [1.142, 8.734, 20.976], [1.03, 10.117, 18.816], [1.071, 1.669, 20.918], [7.702, 5.167, 19.305], [1.377, 1.715, 23.102], [9.213, 6.965, 24.206], [3.747, 10.112, 18.799], [5.257, 5.214, 24.578], [6.487, 10.439, 19.052], [3.96, 6.963, 24.208], [5.212, 3.464, 22.624], [7.587, 1.756, 19.27], [9.087, 1.663, 20.651], [3.727, 6.974, 18.823], [2.815, 8.714, 24.63], [3.905, 4.156, 18.505], [0.008, 1.715, 24.574], [6.329, 1.709, 20.955], [7.792, 8.465, 17.074], [9.11, 8.747, 20.557], [-0.142, 3.391, 20.457], [2.488, 10.465, 22.818], [7.737, 10.465, 22.822], [5.256, 8.714, 24.583], [9.048, 6.914, 18.818], [4.163, 6.924, 12.135], [4.747, 5.729, 17.102], [6.862, 10.797, 15.865], [7.395, 2.209, 14.529], [8.728, 3.395, 16.474], [-0.194, 10.125, 17.139], [7.854, 5.336, 17.107], [1.206, 6.946, 19.068], [2.684, 1.82, 18.296], [1.374, 5.413, 14.793], [7.345, 1.891, 17.247], [3.832, 8.662, 20.861], [1.016, 2.719, 12.268], [0.481, 8.663, 13.052], [1.09, 0.725, 16.335], [2.644, 5.946, 15.97], [0.063, 1.662, 14.543], [3.923, 1.824, 20.263]]}, "run_times": ["melt and quench of 2 cells with the learned potential PET-MAD, 64 runs (163 atoms): 2,686 to 6,185 s each on 4 vCPUs (AMD EPYC).", "r²SCAN relaxation, 128 runs (163 atoms): 104 to 767 s each on 16 vCPUs (AMD EPYC, Intel Xeon).", "HSE06 single point, 4 runs (163 atoms): 394 to 766 s each on 16 vCPUs (AMD EPYC, Intel Xeon)."]}